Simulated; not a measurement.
{"formula": "NaRa2AmO6", "space_group": "Fm-3m", "property": "magnetic ground state among collinear orders", "method": {"name": "r²SCAN", "program": "dft", "known_error": "On compounds of Ce, Yb and the actinides in our tests, it told rightly whether a magnet has a net moment or is an antiferromagnet in 29 of 41, and gave moments to 30 of 43 that have no magnetic order."}, "notes": ["The values leave out spin–orbit coupling.", "Nearly all the compounds of Am and Ra from which the hull is built are copies of like elements' compounds, so a missing competing phase is likelier than usual.", "In our tests against measurement, r²SCAN bound trivalent americium too weakly, by about 0.8 eV for each Am atom, and tetravalent by 0.4. So it can make americium divalent where it really isn't.", "The gap in r²SCAN is typically 20 to 30% too narrow, by our tests."], "structure": {"cell": {"a": 8.618}, "sites": [["Na", "4a", 0, 0, 0], ["Ra", "8c", 0.25, 0.25, 0.25], ["Am", "4b", 0.5, 0.5, 0.5], ["O", "24e", 0.2702, 0, 0]], "relaxed_in": "r²SCAN", "starting_structure": "a guess, made by putting other elements into another crystal's structure, with its cell estimated from like compounds, by learned potentials and a fit to DFT's volumes"}, "values": {"magnetic_order": "none", "kind_of_order_is_decided_in_this_method": true, "net_moment_μB_per_formula_unit": 0.0}, "ground_state": {"method": "r²SCAN", "program": "dft", "energy_above_hull_meV_per_atom": 7}, "notes_on_the_results": {"notes": ["The crystal lies 7 meV per atom above another structure of this formula, one built by analogy with a form of NaBa₂UO₆, in space group Fm-3m too but with its atoms arranged differently.", "No moments survive from a start with parallel spins. The first, coarse run had moments, which died in the relaxation."]}}